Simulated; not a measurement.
{"formula": "Gd(CN2)Cl", "space_group": "P2_1/m", "property": "orbital make-up of the electronic states", "method": {"name": "r²SCAN, with Löwdin's projections of the states", "program": "our DFT code", "known_error": "In our tests on 61 crystals, our DFT code and VASP agreed within 0.05 eV on a centre and 1 point on a share nine times in ten, but another choice of orbitals often changes a share by 10 to 60% of itself, and typically moves a centre by 0.1 eV, or by 0.3 for an early metal's d and 0.7 for a metal's p."}, "notes": ["Our DFT code projects the states on free atoms' orbitals, made orthogonal by Löwdin's method, and our own script averages over energy, so counts and shares are approximate.", "A shell's centre is the mean energy of the middle 80% of its filled states, over all its element's atoms, and its marks are the means around their 10% and 90% points. Its count includes its share of the bonds, so a formally empty shell has one too.", "What a shell has below the lowest energy that is counted, as in the 2s bands of N, O and F, is left out, so its count can be short.", "r²SCAN puts Gd's filled 4f states about 3 eV too high, and its empty ones too low.", "Energies are from the valence-band top, and states are counted down to −12 eV. A shell may have gaps between its marks, so its centre is a mean and needn't be a level. Weight in a distant band can pull a mark far out, and the centre too.", "The shares of the highest filled and the lowest empty state are means over any states that are degenerate with them. Those within 0.3 eV can differ, since a flatter band nearby can outweigh that state.", "The rest of the states lies in shells that aren't named, such as most elements' outer s, or in no orbital, as between the atoms. Most metals' empty p shells aren't projected on, so their neighbours' counts and shares take in part of that weight.", "The d shell of Gd is wide enough to take in part of the neighbours' states, so its weight in the filled states can be too high.", "These states are calculated without spin–orbit coupling, which would split Gd 4f.", "The remaining notes are on the crystal's structure and ground state.", "The gap in r²SCAN is typically 20 to 30% too narrow, by our tests.", "r²SCAN can choose the wrong magnetic order, or give one to a crystal that really has none."], "structure": {"cell": {"a": 5.32, "b": 3.75, "c": 7.397, "beta": 98.35}, "sites": [["Gd", "2e", 0.1607, 0.25, 0.234], ["C", "2e", 0.3522, 0.25, 0.8574], ["N", "2e", 0.1267, 0.25, 0.8825], ["N", "2e", 0.5734, 0.25, 0.837], ["Cl", "2e", 0.7522, 0.25, 0.4667]], "relaxed_in": "r²SCAN", "starting_structure": "a calculated one, made by putting other elements into a structure from the Materials Project or the Crystallography Open Database and relaxing it with the learned potential PET-OMat"}, "values": {"filled_shells": {"Gd 5d": {"electrons_per_atom": 1.3, "centre_eV": -3.44, "lower_mark_eV": -6.1, "upper_mark_eV": -0.9}, "Gd 4f": {"electrons_per_atom": 7.1, "centre_eV": -3.82, "lower_mark_eV": -4.1, "upper_mark_eV": -3.6}, "C 2p": {"electrons_per_atom": 1.9, "centre_eV": -4.75, "lower_mark_eV": -5.7, "upper_mark_eV": -3.1}, "N 2p": {"electrons_per_atom": 3.9, "centre_eV": -3.14, "lower_mark_eV": -6.0, "upper_mark_eV": -0.4}, "Cl 3p": {"electrons_per_atom": 5.4, "centre_eV": -2.47, "lower_mark_eV": -4.1, "upper_mark_eV": -1.1}}, "shares_within_0.3_eV_of_the_valence_band_top_percent": {"N 2p": 86, "Cl 3p": 6, "Gd 5d": 3, "Gd 4f": 2, "C 2p": 1, "the rest": 3}, "shares_within_0.3_eV_of_the_conduction_band_bottom_percent": {"Gd 4f": 97, "Gd 5d": 1, "N 2p": 1, "C 2p": 1, "the rest": 1}, "shares_of_the_highest_filled_state_percent": {"N 2p": 86, "Cl 3p": 8, "Gd 4f": 2, "Gd 5d": 1, "the rest": 3}, "shares_of_the_lowest_empty_state_percent": {"Gd 4f": 92, "Gd 5d": 5, "C 2p": 1, "N 2p": 1, "the rest": 1}}, "ground_state": {"method": "r²SCAN", "program": "our DFT code", "energy_above_hull_meV_per_atom": 0, "magnetic_order": "antiferromagnetic"}, "run_times": {"this_property": ["Our DFT code, r²SCAN single point with density of states (20 atoms, 4×4×4 k-mesh, 648-point k-mesh for the density of states, spin-polarised): 3.1 min on 16 vCPUs (Intel Xeon)."]}}